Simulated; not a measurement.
{"formula": "Ba2Pd", "space_group": "R3m", "property": "Bader charges", "method": {"name": "r²SCAN+rVV10, with Bader's analysis of the density", "program": "our DFT code", "known_error": "In our tests on over 100 crystals, our DFT code's and VASP's mean charges of an element differed by 0.01 e in the median, and by about 0.3 e at most, in perchlorates, where our DFT code's match a calculation with all the electrons."}, "notes": ["A Bader charge is not an oxidation state: in a salt it's usually smaller, and in an alloy it also counts how the atoms share the space.", "Our own script averages the atoms' charges, and gives any maximum of the density on a bond between two like atoms of a non-metal or metalloid to those atoms.", "Electrons between the atoms, as in an electride, count as an atom's unless the density has a maximum there."], "caution": "The crystal's structure or ground state is in some doubt; see the notes after the results.", "structure": {"cell": {"a": 4.567, "c": 89.435}, "sites": [["Ba", "3a", 0, 0, 0], ["Ba", "3a", 0, 0, 0.0832], ["Ba", "3a", 0, 0, 0.1665], ["Ba", "3a", 0, 0, 0.25], ["Ba", "3a", 0, 0, 0.3781], ["Ba", "3a", 0, 0, 0.5449], ["Ba", "3a", 0, 0, 0.6283], ["Ba", "3a", 0, 0, 0.7947], ["Pd", "3a", 0, 0, 0.3142], ["Pd", "3a", 0, 0, 0.4807], ["Pd", "3a", 0, 0, 0.7307], ["Pd", "3a", 0, 0, 0.8975]], "relaxed_in": "r²SCAN+rVV10", "starting_structure": "a calculated one from the Open Quantum Materials Database"}, "values": {"mean_charges_e": {"Ba": 0.81, "Pd": -1.62}, "mean_basin_volumes_Å3": {"Ba": 45.9, "Pd": 42.8}}, "ground_state": {"method": "r²SCAN+rVV10", "program": "our DFT code", "energy_above_hull_meV_per_atom": 0, "magnetic_order": "none"}, "notes_on_the_results": {"notes": ["The remaining notes are on the crystal's structure and ground state.", "Only estimates put some other structures of this formula higher, so one may still be lower. They rest partly on a stored DFT result in our DFT code's r²SCAN, shifted by a fit to the scale of our DFT code's r²SCAN+rVV10, and partly on structures that a learned potential relaxed, and DFT didn't."]}, "run_times": {"this_property": ["Our DFT code, r²SCAN+rVV10 single point with Bader charges (12 atoms, 256 k-points): 37 s on 16 vCPUs (AMD EPYC)."]}}